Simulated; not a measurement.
{"formula": "Na2SrGeS4", "space_group": "R3c", "property": "relaxed structure and ground state", "method": {"name": "optB86b-vdW", "program": "VASP 6.6.1", "in_general": "The crystal is relaxed with density functional theory in VASP, a plane-wave PAW code, using optB86b-vdW, a nonlocal van der Waals functional, with spin. DFT starts from a learned potential's guess (PET-MAD or PET-OMat) where that lies near the starting structure, and from the starting structure too where the guess goes far. A few collinear magnetic orders are tried wherever a moment survives, and the relaxation keeps the starting symmetry unless such an order lowers it. All this is at 0 K, for perfectly ordered crystals, without zero-point energy, spin–orbit coupling or a Hubbard U. VASP gives the energies, forces and stresses, and our own optimiser moves the atoms and the cell, with the stress corrected for the finite cutoff."}, "values": {"volume_Å3_per_atom": 23.06, "density_g_per_cm3": 3.01, "formation_energy_eV_per_atom": -1.271, "band_gap_eV": 2.55, "least_direct_gap_eV": 2.55, "magnetic_order": "none"}, "structure": {"cell": {"a": 23.519, "c": 6.933}, "sites": [["Na", "18b", 0.0059, 0.4643, 0], ["Na", "18b", 0.0677, 0.3577, 0.8138], ["Sr", "18b", 0.1447, 0.0093, 0.2744], ["Ge", "18b", -0.0003, 0.1896, 0.7765], ["S", "18b", 0.0022, 0.2538, 0.5306], ["S", "18b", 0.0074, 0.1034, 0.6789], ["S", "18b", 0.0756, 0.2523, 0.9923], ["S", "18b", 0.1867, 0.4264, 0.6133]], "relaxed_in": "optB86b-vdW", "starting_structure": "a measured one from the Crystallography Open Database", "before_relaxation": {"space_group": "R3c", "cell": {"a": 23.543, "c": 6.946}, "sites": [["Na", "18b", 0.0043, 0.465, 0], ["Na", "18b", 0.0636, 0.3544, 0.8247], ["Sr", "18b", 0.1475, 0.0087, 0.2852], ["Ge", "18b", 0.0008, 0.1892, 0.7867], ["S", "18b", 0.0023, 0.2504, 0.5418], ["S", "18b", 0.0067, 0.1022, 0.6912], ["S", "18b", 0.0779, 0.2486, 0.9951], ["S", "18b", 0.1849, 0.4273, 0.6203]]}}, "measured": ["Measured at an unlisted temperature: a = 23.543 Å and c = 6.946 Å (Wu et al., Chemical Science, 2019; COD 1550650). The relaxed volume is 0.4% smaller. In the measured cell, the relaxed fractional coordinates put every atom within 0.13 Å of its measured place."], "notes_on_the_results": {"notes": ["Relaxed Na₂SrGeS₄: space group R3c, 48 atoms in the primitive cell, 23.06 Å³ per atom, 3.01 g/cm³", "Neighbours: Na1 has 6 S at 2.81 to 2.96 Å [NaS₆ octahedron, angles 78 to 101°]. Na2 has 6 S at 2.80 to 3.26 Å. Sr has 7 S at 2.98 to 3.20 Å. Ge has 4 S (2 at 2.23, 1 at 2.24 and 1 at 2.26 Å) [GeS₄ tetrahedron, angles 103 to 114°]. S1 has 1 Ge at 2.26 Å, 5 Na at 2.87 to 3.26 Å and 1 Sr at 3.20 Å. S2 has 1 Ge at 2.23 Å and 3 Sr (1 at 2.98, 1 at 3.00 and 1 at 3.03 Å). S3 has 1 Ge at 2.23 Å, 4 Na at 2.82 to 3.16 Å and 1 Sr at 3.14 Å. S4 has 1 Ge at 2.24 Å, 3 Na (1 at 2.80, 1 at 2.81 and 1 at 2.96 Å) and 2 Sr at 3.11 Å. The shortest Na–Na distance is 3.35 Å, Na–Ge 3.40 Å, Na–Sr 3.64 Å and Sr–Ge 3.65 Å.", "DFT ends in this structure both from the starting structure and from a learned potential's guess.", "Formation energy: −1.271 eV per atom, from bcc Na (space group Im-3m), fcc Sr (space group Fm-3m), Ge (space group Fd-3m) and orthorhombic S₈ (space group Fddd).", "Magnetism: no moments survive from a start with parallel spins.", "Band gap (optB86b-vdW): 2.55 eV, direct, at Γ."]}, "run_times": {"this_calculation": ["The learned potential PET-MAD, first guess at the structure, which DFT may not use (48 atoms): 16 s on 4 vCPUs (Intel Xeon).", "VASP, optB86b-vdW single point, 3 runs (48 atoms): from 4.3 min (5 k-points, spin-polarised, light settings) to 5.8 min (20 k-points) on 32 vCPUs, summing to 14 min.", "The learned potential PET-OMat, finite-difference Hessian to precondition DFT's relaxation, 2 runs (48 atoms): 14 to 17 s each on 4 vCPUs (Intel Xeon).", "VASP, optB86b-vdW relaxation, 2 runs (48 atoms): 14 min (5 k-points, 4 steps) and 19 min (4 k-points, 5 steps) on 32 vCPUs (AMD EPYC).", "VASP, optB86b-vdW single point with band energies (48 atoms, 8 k-points, bands at 29 k-points): 10 min on 32 vCPUs (AMD EPYC).", "Together these used 31 vCPU-hours."]}}